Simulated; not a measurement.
{"property": "core-level binding energies and their shifts (XPS)", "surface": "Si₀.₅Ge₀.₅(100)-(2×1), with one H on each dimer atom", "species": "NH (imidogen), adsorbed whole. Its N is bonded to 1 Si of the surface. Within the slab 1 Ge–Si and 1 Si–H bonds opened and 1 Ge–H bond formed.", "series": ["Core levels after adsorption of NHx on Si₀.₅Ge₀.₅(100)-(2×1), with one H on each dimer atom, changing the number of H"], "slab": "The slab was cut from the bulk crystal, with 7 atomic layers and an H-capped back. The lowest 2 layers and their H are held. Here its cell has 28 Si, 28 Ge, 25 H and N in all, on 1.22 nm², which makes 0.82 of the added species per nm². The alloy is one random arrangement, with each layer half Ge and every dimer Si–Ge, whereas Ge gathers at a real face.", "definition": "A binding energy is the energy that takes one electron out of that atom's core shell, with the other electrons relaxed and the nuclei held, as in the main line of an X-ray photoelectron spectrum (XPS). It counts from the clean face's vacuum level, with the substrate's own lines held where they are on the clean face, as spectra are aligned in practice. A measured spectrum counts from the sample's Fermi level, and so lies several eV lower, so it's the distances between the lines here, the substrate's included, that compare with one. A shift is this line less the other, so that a positive one is a higher binding energy. Its initial-state part is the change in the depth of the shell's Kohn–Sham level without a hole, and its final-state part is the rest, which is negative where the hole is better screened. Satellites, multiplets and vibrations are left out.", "method": "Plane-wave PAW DFT in VASP 6.6.1, in r²SCAN, HSE06 and PBEsol, all on that one structure, with a cutoff of 450 eV, real-space projectors, Gaussian smearing of 0.05 eV, a shifted 2×2 mesh, and the Coulomb kernel cut off across the vacuum. The PAW files are Si_GW, Ge_d, H and N_GW. Each energy is the difference of two self-consistent total energies, with and without the hole (ΔSCF). The hole is spherical and has no spin, and the rest of the core is frozen. The runs have no spin. The electron leaves the slab. Our own classical correction turns the thin slab, with a hole in every cell, into a thick solid with one hole. It treats the hole as a charge in a layered dielectric (after Komsa and Pasquarello, Phys. Rev. Lett. 110, 095505, 2013), whose permittivity is the slab's own answer to a field in r²SCAN. With a hole the bands' fillings are held, with few or no empty bands, so VASP's warnings of too few bands and of their order are expected. The energy is minimised until a step gains under 3 meV, or for at most 16 steps (twice, if those still gain over 30), in PBEsol from the ground state's orbitals, and then in each other functional from the last one's. That aims at the state which grows out of the ground state, though where the hole pulls an empty level down, electrons can drift into it. Ge's 3d shell is in the valence, so a hole in its 3p shell stands in for one in 3d. HSE06 took one point of that mesh, plus r²SCAN's change from there to the whole mesh. Charges are Bader's, from critic2, and count the hole's own. They're only a rough guide to a shift, since a hole makes its atom's basin swell, and the border between two atoms of one element moves easily. So a species' gain of Bader electrons overstates what the hole draws from the slab, most of all where its atom is bonded to the surface. A bond here is a distance within about 0.4 Å of the sum of two covalent radii.", "scale": "The calculation gives only differences, so each functional is made to match one measured line of each element, which no shift depends on: N 1s at 405.52 eV in NH3 gas (as given by Jana and Herbert, 2023); Si 2p3/2 at 107.1 eV in SiH4 gas (our estimate from the 107.3 eV that Ozaki et al., 2016 give for Si 2p, which we take for the doublet's centre); Ge 3d5/2 at 36.85 eV in GeH4 gas (our estimate from the unresolved doublet's 36.9 eV in Perry and Jolly, 1973, on a later calibration).", "known_errors": "Our lab check was on bare and ended faces of Si, Ge, diamond and SiC, small organic molecules on Si and Ge, and bare III–V faces. r²SCAN missed 31 measured shifts between two lines of one element in one sample by 0.12 eV on average, or 25% of their mean size (HSE06 by 0.12 eV and PBEsol by 0.14 eV), and by 0.6 at most, and had the right sign in 24 of the 25 of 0.2 eV or more. It missed 6 distances between lines of unlike elements by 0.17 eV on average, or 0.06% (HSE06 by 0.16 eV and PBEsol by 0.24 eV), and by 0.3 at most. In a change of those from one species or surface to another it missed by 0.23 eV, or 25% of the changes' mean size. That met our own marks. On the molecules by which we chose the PAW files, r²SCAN's shifts differed on average from those of all-electron PySCF, whose whole core relaxes, by 0.04 eV for N (1%; 8 molecules; 0.02 eV in the final-state part alone), 0.18 eV for Si (7%; 6 molecules; 0.11 eV in the final-state part alone) and 0.04 eV for Ge (1%; 5 molecules; 0.10 eV in the final-state part alone). In tests on a few insulators and semiconductors, a line moved by 0.03 eV on average and 0.16 at most with the holes twice as far apart, at the same coverage (21 holes, in PBEsol); by 0.03 eV on average and 0.10 at most with a thicker slab (9 holes, in PBEsol); by 0.01 eV on average and 0.08 at most with a finer k-mesh (15 holes, in PBEsol); by 0.03 eV on average and 0.13 at most with a cutoff of 600 eV and exact projectors (9 holes, in r²SCAN). Between our thin slabs of one compound, the distance of the substrate's own lines from each other varies by up to about 0.4 eV (0.7 in SrTiO₃). No shift of a surface species from a free molecule was checked against measurements, and such a one also has the error of the face's vacuum level. The lines are for this coverage, and include the field of the species in the other cells. In three PBEsol tests outside metals, a quarter of the coverage moved a line by 0.14 to 0.37 eV, or 14 to 27% of the species' change to the vacuum level. A line also depends on its structure: bonds 0.02 Å shorter moved one molecule's Hf 4f by 0.22 eV.", "substrate": {"about": "Its own lines are of a hole on one atom near the clean slab's middle, which is only 4 Å under its outermost atoms, moved by their initial-state shifts to the mean of that element's atoms there.", "binding_energy_eV": {"Si 2p3/2": {"r²SCAN": 103.95, "HSE06": 104.0, "PBEsol": 104.08}, "Ge 3d5/2": {"r²SCAN": 33.63, "HSE06": 33.68, "PBEsol": 33.69}}, "standard_deviation_of_those_atoms'_levels_in_r²SCAN_eV": {"Si": 0.18, "Ge": 0.12}, "electronic_permittivity_in_the_slab's_middle_in_r²SCAN": 12.3, "change_of_the_vacuum_level_from_the_clean_face's_in_r²SCAN_eV": 0.25}, "lines": [{"line": "N 1s", "atom": "N1", "which_is": "N in NH, bonded to H, and to Si of the surface", "atoms_like_it_with_itself": 1, "bond_lengths_ang": {"H": [1.01], "surface Si": [1.61]}, "height_over_the_clean_face's_outermost_heavy_atom_ang": 1.5, "binding_energy_eV": {"r²SCAN": 400.57, "HSE06": 400.52, "PBEsol": 400.68}, "shifts": [{"from": "free NH3's N bonded to 3 H", "eV": {"r²SCAN": -4.95, "HSE06": -5.0, "PBEsol": -4.84}, "initial-state_part_in_r²SCAN_eV": -0.53, "final-state_part_in_r²SCAN_eV": -4.42}], "in_r²SCAN": {"bader_charge_without_and_with_the_hole_e": [-1.67, -1.42], "species'_gain_of_bader_electrons_with_the_hole": 0.51, "correction_for_the_hole's_images_already_included_eV": 2.4}}, {"line": "Si 2p3/2", "atom": "Si2", "which_is": "surface Si bonded to 2 Ge, and to N of the species", "atoms_like_it_with_itself": 1, "bond_lengths_ang": {"Ge": [2.37, 2.38], "species N": [1.61]}, "height_over_the_clean_face's_outermost_heavy_atom_ang": 0.0, "binding_energy_eV": {"r²SCAN": 104.34, "HSE06": 104.45, "PBEsol": 104.41}, "shifts": [{"from": "the substrate's own line", "eV": {"r²SCAN": 0.39, "HSE06": 0.45, "PBEsol": 0.33}, "initial-state_part_in_r²SCAN_eV": -0.13, "final-state_part_in_r²SCAN_eV": 0.52}], "in_r²SCAN": {"bader_charge_without_and_with_the_hole_e": [1.38, 0.78], "correction_for_the_hole's_images_already_included_eV": 2.29}}, {"line": "Ge 3d5/2", "atom": "Ge3", "which_is": "surface Ge bonded to 2 H and 2 Si", "atoms_like_it_with_itself": 1, "bond_lengths_ang": {"H": [1.53, 1.54], "Si": [2.38, 2.39]}, "height_over_the_clean_face's_outermost_heavy_atom_ang": 0.1, "binding_energy_eV": {"r²SCAN": 34.09, "HSE06": 34.12, "PBEsol": 34.08}, "shifts": [{"from": "the substrate's own line", "eV": {"r²SCAN": 0.45, "HSE06": 0.44, "PBEsol": 0.39}, "initial-state_part_in_r²SCAN_eV": 0.0, "final-state_part_in_r²SCAN_eV": 0.45}], "in_r²SCAN": {"bader_charge_without_and_with_the_hole_e": [0.37, -0.06], "correction_for_the_hole's_images_already_included_eV": 2.28}}], "agreement_of_the_functionals": {"shifts_whose_sign_they_agree_on": 3, "shifts_whose_sign_they_disagree_on": 0, "their_mean_span": "0.12 eV, or 6% of the shifts' mean size"}, "clean_face's_top_atoms'_binding_energies_in_r²SCAN_eV": ["Ge bonded to H, 2 Ge and Si, 0.0 Å deep: 33.85", "Si bonded to H and 3 Ge, 0.0 Å deep: 104.17", "Ge bonded to H, 2 Si and Ge, 0.0 Å deep: 33.84", "Ge bonded to H and 3 Si, 0.0 Å deep: 33.86", "Si bonded to H, Si and 2 Ge, 0.1 Å deep: 104.14", "Si bonded to H, 2 Si and Ge, 0.1 Å deep: 104.13", "Ge bonded to Si and 3 Ge, 1.2 Å deep: 33.63", "Si bonded to Si and 3 Ge, 1.3 Å deep: 103.95"], "structure": {"about": "In Å, with z along the outward normal. The atoms with lines are numbered, and the rest of the species and the slab's nearest atoms follow.", "cell_ang": [[11.067, 0.0, 0.0], [0.0, 11.067, 0.0], [0.0, 0.0, 22.0]], "atoms": ["N1 0.00 0.00 0.00", "Si2 -0.31 0.67 -1.43", "Ge3 -3.07 3.47 -1.40", "H 0.70 0.38 0.62", "H -3.87 4.24 -0.35", "H -2.13 2.51 -0.64", "Ge -1.84 -0.54 -2.77", "Ge 0.92 2.28 -2.68", "Si -1.72 4.94 -2.71", "Si -4.52 2.15 -2.77", "H 2.43 -2.19 -0.03"]}, "run_times": ["the ground state of a slab in VASP, in PBEsol and then r²SCAN, with its answer to a field (82 atoms): 834 s on 16 vCPUs (AMD EPYC).", "the ground state of a slab in VASP, in PBEsol and then r²SCAN and then HSE06 (82 atoms): 668 s on 16 vCPUs (Intel Xeon).", "a core hole of a slab in VASP, in PBEsol and then r²SCAN, 3 runs (82 atoms): 383 to 475 s each on 16 vCPUs (AMD EPYC, Intel Xeon).", "a core hole of a slab in VASP, in PBEsol and then r²SCAN and then HSE06, 3 runs (82 atoms): 723 to 918 s each on 16 vCPUs (AMD EPYC)."]}